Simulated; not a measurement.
{"formula": "Bi2Cu2O2TeSe", "space_group": "P4mm", "property": "a calculation that gave no result", "of": {"calculation": "an absorption spectrum with spin–orbit coupling", "settings": {"gap": "HSE06", "wavelength": 589, "thickness": 500}}, "method": {"name": "an absorption spectrum with spin–orbit coupling, for the crystal as relaxed in r²SCAN", "program": "dft"}, "notes": ["The remaining notes are on the crystal's structure and ground state.", "The ground state's two gaps alone don't show whether spin–orbit coupling has inverted the bands.", "r²SCAN puts Cu's and Ag's filled d levels too high, so such a compound's gap is typically 0.6 to 1.1 eV too narrow, and can close.", "With spin–orbit coupling a gap in r²SCAN is usually too narrow, unless the bands are inverted, so it needn't be nearer the real one than the gap without."], "structure": {"cell": {"a": 3.973, "c": 9.343}, "sites": [["Bi", "1a", 0, 0, 0], ["Bi", "1b", 0.5, 0.5, 0.2642], ["Cu", "2c", 0.5, 0, 0.6536], ["O", "2c", 0.5, 0, 0.1286], ["Te", "1a", 0, 0, 0.4628], ["Se", "1b", 0.5, 0.5, 0.8128]], "relaxed_in": "r²SCAN", "starting_structure": "a calculated one from the Open Quantum Materials Database"}, "ground_state": {"method": "r²SCAN", "program": "dft", "energy_above_hull_meV_per_atom": 24, "magnetic_order": "none"}, "notes_on_the_results": {"notes": ["With spin–orbit coupling r²SCAN's bands have no gap, against 0.18 eV without it, and a metal's spectrum with the coupling hasn't been set up here."]}, "run_times": {"this_calculation": ["r²SCAN single point, 2 runs (8 atoms): 9 s (64 k-points) and 15 s (256 k-points) on 4 vCPUs (AMD EPYC).", "r²SCAN+SOC single point with band energies (8 atoms, 100 k-points, with a search for the band edges over many further k-points): 12 s on 16 vCPUs (AMD EPYC).", "Together these used 4.8 vCPU-minutes."]}}